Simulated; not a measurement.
{"formula": "MgTa2O6", "space_group": "P4_2/mnm", "property": "core-level shift in X-ray photoemission", "of": {"line": "Ta 4f", "reference": "tantalum, in space group 229"}, "method": {"name": "r²SCAN without spin–orbit coupling, with a core electron taken out of one atom in a supercell of 72 atoms, and the valence electrons relaxed (ΔSCF). Our own script subtracts the reference crystal's result", "program": "VASP 6.6.1, with our DFT code and pydefect 0.10.1 for a charged supercell's images", "known_error": "In our tests on 16 lines of oxides with a gap, 11 shifts were 0.4 to 1.5 eV above the measured ones, by 1.1 on average, and the others, which were Ti's and those of the narrow-gap Bi₂O₂Se, were up to 0.8 below them."}, "notes": ["The hole leaves the supercell charged. The screening part includes a correction of +0.47 eV for its periodic images, with the electrons' permittivity of 4.5 to 5.0 that our DFT code gives in r²SCAN.", "Counted from the valence band's top, as the known error's measurements of such crystals are too, a shift tells as much of that top as of the atom's charge. Counted from the Fermi level, as most spectra are, the line would lie higher by up to that top's real distance from the conduction band. The top is r²SCAN's, whose error differs between kinds of state, so a small shift between two crystals with unlike tops may be the functional's.", "A positive shift is a higher binding energy than the reference's. The initial-state part is from the level's depth in the ground state, and the screening part is positive where the hole is screened less well than in the reference. Satellites, vibrations and surfaces are left out.", "The level's depth is from the crystal's own cell, and the screening part from two runs of the supercell with the same settings, with the hole and without. There the hole's atom is a species of its own, and the others may have softer PAW files.", "The reference was calculated at its measured structure.", "The remaining notes are on the crystal's structure and ground state.", "A real form can lie above another if it is made at high pressure or temperature. DFT can also misrank two forms, as r²SCAN puts rutile above anatase, and hcp Co above bcc.", "In a wide-gap oxide of Ti, V, Nb, Ta, Mo or W, the gap in r²SCAN is typically 0 to 15% below the measured edge of absorption, by our tests."], "structure": {"cell": {"a": 4.724, "c": 9.191}, "sites": [["Mg", "2a", 0, 0, 0], ["Ta", "4e", 0, 0, 0.3322], ["O", "4f", 0.3106, 0.3106, 0], ["O", "8j", 0.2977, 0.2977, 0.3244]], "relaxed_in": "r²SCAN", "starting_structure": "a measured one from the Crystallography Open Database"}, "values": {"binding_energy_from_the_valence_band_top_eV": 24.01, "binding_energy_shift_eV": 2.41, "initial_state_part_eV": 0.58, "screening_part_eV": 1.83, "counted_from": "the valence band's top", "reference_counted_from": "the Fermi level"}, "ground_state": {"method": "r²SCAN", "program": "our DFT code", "energy_above_hull_meV_per_atom": 6, "magnetic_order": "none"}, "notes_on_the_results": {"notes": ["The remaining notes are on the crystal's structure and ground state.", "The crystal lies 6 meV per atom above another structure of this formula, one built by analogy with a form of CdTa₂O₆, in space group Pbcn."]}, "run_times": {"this_property": ["Our DFT code, r²SCAN DFPT permittivity and Born charges with their ground state (18 atoms, 75 k-points, 144-point k-mesh for the field's response in a reduced basis): 88 s on 16 vCPUs (AMD EPYC).", "pydefect, image-charge correction: 1 s on 4 vCPUs (Intel Xeon).", "Its runs, timed or not, include those on its reference."]}}